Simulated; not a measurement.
{"material": "amorphous Al₅₈La₂₉Ta₁₃ oxide", "family": "amorphous high-κ oxides", "design": {"base": "Al", "second": "La", "second_percent": 29, "third": "Ta", "third_percent": 13, "fourth": null, "fourth_percent": 0, "nitrogen": 0}, "nominal_atomic_percent": {"Al": 22.05, "La": 11.03, "O": 61.98, "Ta": 4.94}, "method": "One cell of this glass, which learned potentials quenched from the melt and DFT then relaxed. One cell's values scatter about the glass's. Springs kept the hot anions from pairing. So fast a quench leaves more disorder than a real glass has, and the composition may really crystallise or unmix. VASP then calculated the cells in r²SCAN+rVV10 at one k-point, without spin. A cell counts as relaxed if no force is over 0.15 eV/Å. A learned potential proposes how the ions follow a strain or a field, and directions in which it slides are pinned. That can leave one cell's modulus a fifth too high. The moduli are Voigt's averages, an upper bound. Neighbours are counted within 1.32 times the cation's usual distance to its three nearest anions, and their means are over the cations. The mean bond length averages each kind of bond's median. The formation energy is from the elements' crystals and molecules, whose runs had their own cutoff and k-meshes, with no correction. The electrons' responses are plain r²SCAN's. The spectrum is of independent electrons on a finer mesh, with the empty bands raised by HSE06's shift. Tauc's line is fitted where α is 30,000 to 200,000 per cm, and no gap is given where it ends well below the cells' lowest transitions. The index is at 633 nm, from ε∞ in a finite field, with that spectrum's dispersion.", "check_against_measurements": {"summary": "Against measurements on dense films and bulk glasses of oxides and oxynitrides, this method's mean error, and its root-mean-square error in a change, were: density 1% low and 5% (45 cases); Young's modulus 18% low and 21% (29 cases); index 1% high and 3% (34 cases); dielectric constant κ 3% low and 37% (76 cases); Tauc gap 13% low and 23% (31 cases, and 1 with no value). Over amorphous materials of all sorts, they were 1% high and 2% for 50 bond lengths, and 1% high and 13% for 53 coordination numbers. No formation energy or thermal conductivity was compared.", "properties": {"density": {"bar": "met", "least_change_taken_as_resolved": "12%"}, "Young's modulus": {"bar": "missed, with an error in a change of 21% (23% among films), against a bar of 11% and 64% for predicting no change", "least_change_taken_as_resolved": "26%"}, "refractive index": {"bar": "missed, with an error in a change of 4.1% among films, against a bar of 3.5% and 19% for predicting no change", "least_change_taken_as_resolved": "7%"}, "dielectric constant κ": {"bar": "missed, with an error in a change of 37% (45% among films), against a bar of 15% and 90% for predicting no change", "least_change_taken_as_resolved": "57%"}, "Tauc gap": {"bar": "missed, with an error in a change of 23%, against a bar of 9% and 39% for predicting no change", "least_change_taken_as_resolved": "26%"}, "mean bond length": {"bar": "missed, with an error in a change of 2.7% among films, against a bar of 2% and 22% for predicting no change", "least_change_taken_as_resolved": "4%"}, "mean coordination number": {"bar": "missed, with an error in a change of 13% (15% among films), against a bar of 10% and 69% for predicting no change", "least_change_taken_as_resolved": "17%"}}}, "atoms_in_the_cell": {"Al": 22, "La": 11, "O": 62, "Ta": 5}, "density_g_per_cm3": 5.089, "youngs_modulus_gpa": 103.122, "mean_coordination": 5.289, "mean_bond_length_angstrom": 2.08, "formation_energy_ev_per_atom": -3.365, "static_dielectric_constant": 14.804, "refractive_index": 1.87, "tauc_gap_ev": 5.524, "bulk_modulus_gpa": 93.016, "shear_modulus_gpa": 39.203, "electronic_dielectric_constant": 3.411, "hse06_gap_between_levels_at_gamma_ev": 5.4, "failures": [], "structure_from_the_learned_potential": {"cubic_cell_side_angstrom": 10.969, "positions_angstrom": {"Al": [[4.203, 6.706, 3.118], [3.569, 0.773, 10.564], [3.895, 9.309, 4.125], [0.792, 2.44, 2.71], [4.738, 3.163, 10.035], [6.4, 9.669, 4.699], [1.666, 1.702, 8.96], [0.358, 6.822, 0.196], [6.375, 8.61, 1.979], [1.58, 8.382, 2.652], [8.657, 2.71, 2.9], [8.612, 8.246, 0.443], [2.976, 4.008, 2.525], [2.19, 10.926, 1.947], [6.599, 4.951, 1.255], [4.937, 8.89, 10.573], [1.672, 9.509, 10.205], [3.792, 5.736, 0.285], [8.627, 10.956, 6.286], [4.485, 4.487, 7.205], [4.712, 6.98, 5.97], [1.459, 3.951, 10.731]], "La": [[6.367, 6.349, 9.211], [6.915, 0.302, 9.121], [1.749, 6.641, 8.076], [9.269, 3.797, 9.783], [9.904, 0.413, 0.529], [1.091, 10.739, 5.481], [5.008, 1.265, 5.933], [9.034, 6.353, 6.335], [5.849, 1.212, 2.074], [10.646, 5.338, 3.245], [1.046, 3.438, 5.984]], "O": [[10.207, 3.133, 2.09], [1.576, 7.628, 10.19], [8.565, 1.669, 10.076], [3.473, 10.1, 5.954], [8.243, 1.129, 2.244], [9.276, 3.448, 4.429], [2.032, 9.42, 8.289], [4.805, 3.558, 5.749], [6.761, 2.42, 4.528], [5.438, 8.792, 8.833], [6.986, 2.029, 7.222], [8.961, 10.255, 7.832], [9.386, 1.546, 6.164], [8.218, 9.468, 10.209], [4.457, 3.22, 3.071], [5.182, 10.711, 3.947], [9.765, 7.342, 10.48], [5.503, 5.968, 7.116], [4.472, 5.818, 4.659], [10.67, 7.806, 7.563], [7.225, 3.72, 2.398], [3.611, 9.926, 10.158], [9.127, 7.123, 4.011], [1.581, 4.001, 3.621], [7.394, 9.21, 3.346], [4.656, 0.293, 8.031], [2.819, 7.75, 3.784], [0.573, 2.949, 9.545], [1.968, 3.216, 1.306], [5.377, 1.568, 10.583], [5.316, 3.984, 8.653], [2.68, 5.073, 10.12], [5.795, 5.695, 2.683], [1.725, 0.431, 10.187], [5.951, 9.801, 0.732], [9.442, 9.207, 1.679], [0.713, 0.86, 1.939], [3.248, 5.687, 1.967], [10.835, 9.686, 9.899], [0.059, 5.537, 5.612], [1.584, 1.446, 7.245], [0.323, 8.951, 3.772], [9.43, 9.99, 5.08], [5.047, 4.422, 0.348], [8.935, 4.163, 7.353], [4.66, 7.175, 10.829], [3.597, 0.758, 1.352], [2.516, 10.264, 3.522], [3.193, 2.356, 9.687], [7.584, 4.978, 10.773], [0.605, 7.057, 1.923], [6.945, 10.608, 6.026], [0.118, 5.088, 0.033], [5.338, 8.399, 5.211], [7.247, 4.834, 5.299], [4.838, 8.308, 2.682], [7.284, 7.384, 1.119], [1.775, 9.398, 1.162], [3.542, 7.685, 7.073], [1.003, 1.694, 4.388], [2.742, 4.694, 7.179], [8.185, 7.393, 8.27]], "Ta": [[3.813, 9.54, 7.816], [5.838, 4.26, 4.146], [8.123, 3.0, 6.039], [9.58, 8.741, 8.813], [9.433, 8.873, 3.554]]}}, "structure_relaxed_by_dft": {"cubic_cell_side_angstrom": 10.945, "positions_angstrom": {"Al": [[4.126, 6.687, 3.148], [3.577, 0.784, 10.548], [3.854, 9.289, 4.114], [0.8, 2.44, 2.738], [4.75, 3.197, 10.057], [6.354, 9.635, 4.682], [1.686, 1.699, 8.942], [0.394, 6.831, 0.137], [6.291, 8.51, 1.978], [1.582, 8.444, 2.639], [8.68, 2.832, 2.961], [8.548, 8.149, 0.428], [3.03, 3.945, 2.541], [2.174, 10.923, 1.892], [6.694, 5.171, 1.29], [4.91, 8.865, 10.518], [1.638, 9.507, 10.122], [3.814, 5.725, 0.322], [8.572, 10.918, 6.262], [4.44, 4.428, 7.198], [4.632, 6.967, 5.964], [1.507, 3.94, 10.694]], "La": [[6.335, 6.302, 9.166], [6.888, 0.296, 9.102], [1.69, 6.551, 7.93], [9.27, 3.766, 9.807], [9.883, 0.372, 0.556], [1.054, 10.651, 5.513], [5.004, 1.271, 5.88], [9.051, 6.303, 6.29], [5.889, 1.223, 2.065], [10.849, 5.391, 3.272], [0.879, 3.333, 6.016]], "O": [[10.236, 3.237, 2.147], [1.572, 7.635, 10.06], [8.543, 1.618, 10.107], [3.439, 10.102, 5.89], [8.26, 1.245, 2.281], [9.356, 3.551, 4.503], [1.987, 9.534, 8.219], [4.844, 3.538, 5.738], [6.842, 2.451, 4.489], [5.381, 8.747, 8.771], [7.024, 1.984, 7.214], [8.903, 10.263, 7.832], [9.379, 1.501, 6.065], [8.112, 9.339, 10.156], [4.538, 3.191, 3.068], [5.154, 10.683, 3.904], [9.748, 7.32, 10.433], [5.372, 5.96, 7.137], [4.427, 5.783, 4.672], [10.632, 7.839, 7.513], [7.311, 3.938, 2.479], [3.611, 9.927, 10.083], [9.132, 7.014, 3.942], [1.676, 3.891, 3.686], [7.321, 9.108, 3.335], [4.646, 0.317, 7.974], [2.742, 7.702, 3.826], [0.596, 2.951, 9.509], [1.984, 3.221, 1.315], [5.379, 1.576, 10.58], [5.324, 3.949, 8.632], [2.748, 5.046, 10.104], [5.744, 5.762, 2.72], [1.724, 0.447, 10.186], [5.945, 9.716, 0.727], [9.334, 9.148, 1.655], [0.708, 0.896, 1.911], [3.223, 5.641, 1.993], [10.77, 9.691, 9.859], [0.19, 5.596, 5.714], [1.577, 1.413, 7.229], [0.271, 8.955, 3.729], [9.315, 9.82, 5.129], [5.119, 4.47, 0.375], [9.026, 4.118, 7.357], [4.677, 7.169, 10.847], [3.61, 0.76, 1.358], [2.458, 10.167, 3.441], [3.203, 2.366, 9.69], [7.623, 4.997, 10.736], [0.641, 7.094, 1.864], [6.889, 10.586, 6.0], [0.172, 5.096, 10.916], [5.284, 8.374, 5.2], [7.226, 4.827, 5.381], [4.732, 8.291, 2.669], [7.248, 7.232, 1.168], [1.739, 9.406, 1.095], [3.437, 7.703, 7.012], [0.927, 1.614, 4.392], [2.687, 4.568, 7.175], [8.155, 7.339, 8.193]], "Ta": [[3.781, 9.546, 7.78], [5.863, 4.308, 4.13], [8.128, 2.991, 6.036], [9.518, 8.717, 8.778], [9.36, 8.797, 3.537]]}}, "run_times": ["melt and quench on the learned potential PET-MAD-S 1.6 (with VASP's single points, to correct its pressure), 6 runs (100 atoms): 4,196 to 5,140 s each on 4 vCPUs (AMD EPYC, Intel Xeon).", "r²SCAN+rVV10 relaxation in VASP, 6 runs (100 atoms): 207 to 967 s each on 16 vCPUs (AMD EPYC, Intel Xeon).", "r²SCAN response to a field in VASP, 4 runs (100 atoms): 960 to 2,182 s each on 16 vCPUs (AMD EPYC, Intel Xeon).", "r²SCAN+rVV10 force constants in VASP, 4 runs (100 atoms): 386 to 837 s each on 16 vCPUs (AMD EPYC, Intel Xeon).", "r²SCAN+rVV10 elastic constants in VASP, 6 runs (100 atoms): 891 to 1,776 s each on 16 vCPUs (AMD EPYC, Intel Xeon).", "HSE06 levels in VASP, 4 runs (100 atoms): 145 to 392 s each on 16 vCPUs (Intel Xeon).", "r²SCAN optical spectrum in VASP, 4 runs (100 atoms): 601 to 1,005 s each on 16 vCPUs (AMD EPYC)."]}